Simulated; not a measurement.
{"formula": "BaBiCuTe3", "space_group": "P2_1/m", "property": "band gap under pressure", "method": {"name": "r²SCAN+rVV10, from cells of slightly less and more volume with the shape and atoms relaxed, at 0 K", "program": "dft", "known_error": "In our tests of r²SCAN on nine mostly stiff crystals without moments, the gap's dE/d ln V was on average 1.0 eV from the measured one and its dE/dP 7 meV per GPa, though a soft crystal's error per GPa can be many times that."}, "notes": ["The remaining notes are on the crystal's structure and ground state.", "The ground state's two gaps alone don't show whether spin–orbit coupling has inverted the bands.", "r²SCAN+rVV10 puts Cu's and Ag's filled d levels too high, so such a compound's gap is typically 0.6 to 1.1 eV too narrow, and can close.", "With spin–orbit coupling a gap in r²SCAN+rVV10 is usually too narrow, unless the bands are inverted, so it needn't be nearer the real one than the gap without."], "caution": "Some of these results are doubtful; see the notes after them.", "structure": {"cell": {"a": 9.547, "b": 4.433, "c": 9.699, "beta": 103.61}, "sites": [["Ba", "2e", 0.1769, 0.25, 0.2478], ["Bi", "2e", 0.6645, 0.25, 0.1499], ["Cu", "2e", 0.0662, 0.25, 0.5709], ["Te", "2e", 0.1113, 0.25, 0.8649], ["Te", "2e", 0.5574, 0.25, 0.8187], ["Te", "2e", 0.7875, 0.25, 0.4751]], "relaxed_in": "r²SCAN+rVV10", "starting_structure": "a calculated one from the Alexandria database"}, "values": {"gap_slope_with_pressure_meV_per_GPa": 49.9, "gap_slope_with_log_volume_eV": -1.76, "least_direct_gap_slope_with_log_volume_eV": -1.96, "hydrostatic_bulk_modulus_GPa": 35.2}, "ground_state": {"method": "r²SCAN+rVV10", "program": "dft", "energy_above_hull_meV_per_atom": 31, "band_gap_eV": 0.73, "band_gap_with_spin_orbit_eV": 0.08, "magnetic_order": "none"}, "notes_on_the_results": {"notes": ["With 2% less and more volume (steps of 0.02 in ln V), and the shape and atoms relaxed, the pressure changes by +0.73 and −0.67 GPa, which is a bulk modulus of 35.2 GPa. Each 1% of volume changes a by 0.43%, b by 0.22% and c by 0.35%, and the angles too.", "The r²SCAN+rVV10 gap changes by +34 meV when squeezed and by −36 meV when stretched, so dE/d ln V is −1.76 eV and dE/dP is 49.9 meV per GPa.", "The least direct gap changes by +38 meV when squeezed and by −40 meV when stretched, so its dE/d ln V is −1.96 eV and its dE/dP is 55.7 meV per GPa.", "Spin–orbit coupling more than halves the gap in r²SCAN+rVV10, so these values, which leave it out, may be far off."]}, "run_times": {"this_property": ["r²SCAN+rVV10 relaxation in a fixed cell, 9 runs (12 atoms, 100 k-points): from 20 s (3 steps) to 39 s (5 steps) on 16 vCPUs (AMD EPYC), summing to 4.0 min.", "r²SCAN+rVV10 single point with band energies, 3 runs (12 atoms, 60 k-points, bands at 33 k-points): 12 s each on 16 vCPUs (AMD EPYC), summing to 36 s.", "Together these used 74 vCPU-minutes."]}}